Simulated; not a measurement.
{"formula": "ZrN", "space_group": "Fm-3m", "property": "dilute substitutional solute", "of": {"solute": "Y", "on_the_site_of": "Zr"}, "method": {"name": "r²SCAN supercell, relaxed in a fixed cell and corrected for its strain", "program": "dft", "known_error": "In pure non-magnetic metals, plain r²SCAN missed 22 measured heats of solution by 0.13 eV on average and up to 0.5, 32 changes of volume by 0.6 Å³ and up to 3.8, with transition metals' the worst, and 18 bindings with a vacancy by 0.07 eV and up to 0.2, and all three heats at saturation were 0.3 to 0.7 eV too high; no compound was checked."}, "notes": ["One atom of Y took the place of one of Zr in a supercell of 54 atoms that repeats every 9.7 Å, and the atoms were relaxed in the fixed cell.", "No site between the atoms was calculated. Each relaxation kept its starting symmetry, so a lower form with less would have been missed. Zero-point motion and the entropy of vibrations are left out.", "In a compound the vacancy that binds most strongly may be a rare one, and the commonest may bind much less, or be repelled.", "The remaining notes are on the crystal's structure and ground state.", "A real form can lie above another if it is made at high pressure or temperature. DFT can also misrank two forms, as r²SCAN puts rutile above anatase, and hcp Co above bcc."], "structure": {"cell": {"a": 4.586}, "sites": [["Zr", "4a", 0, 0, 0], ["N", "4b", 0.5, 0.5, 0.5]], "relaxed_in": "r²SCAN", "starting_structure": "a measured one from the Crystallography Open Database"}, "values": {"replaces": "Zr", "heat_of_solution_from_its_element_eV": -2.65, "chemical_potential_of_the_replaced_atom_for_that_heat_from_its_element_eV": -2.72, "heat_of_solution_at_saturation_eV": 0.22, "change_of_volume_Å3_per_solute_atom": 4.1, "strongest_binding_with_a_neighbouring_vacancy_eV": 0.0, "that_vacancy_is_of": "Zr"}, "ground_state": {"method": "r²SCAN", "program": "dft", "energy_above_hull_meV_per_atom": 16, "magnetic_order": "none"}, "notes_on_the_results": {"notes": ["Its heat of solution on Zr is −2.65 eV, counted from hcp Y (space group P6_3/mmc, ferromagnetic in r²SCAN, unlike the real metal; the moments lower it by about 40 meV per atom), so dissolving it gives off heat. That is for the growth of the host that favours the solute most, with a chemical potential, counted from the element at 0 K, of −2.72 eV for Zr, in equilibrium with solid Zr₇N₈ from OQMD. At saturation the heat on Zr is 0.22 eV, with chemical potentials, counted from the elements at 0 K, of −0.59 eV for Y and −0.44 eV for Zr, in equilibrium with solid YZrN₂ from Alexandria. The higher that is, the less dissolves there. The other elements' sites weren't calculated, and may be cheaper.", "Relaxing moves the nearest atoms: 6 N by 0.05 Å outwards on average. By the cell's stress and the host's bulk modulus, each atom of Y would swell the crystal by 4.1 Å³, or 34% of a mean atom's volume. For the fixed cell's strain, 0.01 eV has been taken off its energy there. No moment was put on the solute.", "Its binding energy with a vacancy of Zr at 3.24 Å is 0.00 eV, which is too little to tell from none. There the Y moves 0.07 Å towards the empty site. With other neighbours it is −0.14 eV for N at 2.29 Å. Each is counted from the solute and the vacancy in cells of their own, with every cell corrected for its strain.", "The remaining notes are on the crystal's structure and ground state.", "The crystal lies 16 meV per atom above another structure of this formula, one from our own calculations in space group P6_3/mmc."]}, "run_times": {"this_property": ["Choice of a supercell: 4 s on 16 vCPUs (AMD EPYC).", "r²SCAN single point, 3 runs (2 atoms, 18×18×18 k-mesh): 5 s each on 4 vCPUs (AMD EPYC), summing to 15 s.", "r²SCAN single point, 10 runs: from 12 s (53 atoms, 3×3×3 k-mesh, spin-polarised) to 94 s (53 atoms, 6×6×6 k-mesh) on 16 vCPUs (AMD EPYC), summing to 5.2 min.", "r²SCAN relaxation in a fixed cell, 10 runs (3×3×3 k-mesh): from 7 s (54 atoms, 4 steps) to 33 s (53 atoms, 6 steps) on 16 vCPUs (AMD EPYC), summing to 2.7 min.", "Together these used 2.1 vCPU-hours.", "Its runs, timed or not, include those on the perfect crystal, but not any shared ones behind its elements' energies and its competing phases."]}}